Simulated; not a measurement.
{"material": "amorphous SiO₂/largely crystalline HfO₂ with an oxide layer of 50% Po and 50% Zr", "family": "dipole layers between amorphous silica and largely crystalline hafnia", "design": {"dopant": "Zr", "codopant": "Po", "share": 50}, "added_cations_1e14_per_cm2": {"Po": 3.63, "Zr": 3.63}, "method": "Learned potentials made this structure. NEP89 quenched the two films, and PET-MAD relaxed them, and then, with every mass set to 25 u, melted the middle of the stack at 5000 K, held it at 3200 K for 4.5 ps, cooled it to 1400 K in 9 ps and then to 100 K, and relaxed it. r²SCAN at 500 eV (PAW, Γ point, dipole correction) then relaxed it for up to 12 steps, towards 0.12 eV/Å. Atoms tagged 0 stayed where the potentials put them, and those tagged 2 moved as one body. The undoped stacks' and crystalline oxides' values were calculated beforehand in the DFT code, with the same PAW files. A threshold shift is the vacuum step of a blank, which is the same stack with a layer of HfO₂, less this stack's.", "check_against_measurements": "This method missed its check: for six elements, differences between mean shifts were 0.32 V off, where 0.25 was allowed and predicting no change gives 0.44. That supports a large change's direction, and not its size. The other quantities are unchecked. No measured shift was compared for Po. No measured shift was compared for Zr.", "limits": "There is no silicon channel, gate metal or fixed charge, and the layer was put at the interface by hand. The potentials have no explicit long-range electrostatics. PET-MAD's energies favour large dipoles more than r²SCAN's do, so it probably exaggerates differences between layers. The slab's free faces can set its gap. The melt's height is fixed by an assumed volume for each oxide, which the added thickness mostly repeats.", "note": "This is one small glass. Its step scatters from glass to glass by 0.6 to 1.2 V, depending on the layer, so only the mean of many is a prediction. A state's shares are as the DFT code divides it among the atoms, and another division would give other shares.", "zero_of_the_shifts": "The blank only adds HfO₂ to HfO₂, which should shift nothing, yet its vacuum step lies 0.26 ± 0.05 V from that of the stack with no layer, for an unknown cause. So the zero of these shifts is unsure by about that much, and those from the blank were mostly more negative than the measured ones.", "threshold_shift_of_all_cells_V": {"mean": -0.656, "standard_error": 0.065, "cells": 125, "mean_from_the_stack_with_no_layer": -0.385}, "r2SCAN": {"vacuum_step_hafnia_less_silica_eV": -1.389, "slab_gap_eV": 2.765, "highest_filled_state_shares": {"Si": 0.0, "O": 0.95, "Hf": 0.04, "Zr": 0.0, "Po": 0.0}, "lowest_empty_state_shares": {"Si": 0.02, "O": 0.42, "Hf": 0.01, "Zr": 0.03, "Po": 0.51}, "threshold_shift_V": -0.004, "largest_force_left_eV_per_angstrom": 0.9, "dopants": {"Po": {"effective_coordination_number": 3.65, "oxygen_bond_angstrom": 2.065, "share_of_its_oxygens_on_Si": 0.44, "share_of_its_oxygens_on_Hf": 0.38}, "Zr": {"effective_coordination_number": 5.62, "oxygen_bond_angstrom": 2.102, "share_of_its_oxygens_on_Si": 0.35, "share_of_its_oxygens_on_Hf": 0.52}}, "Si_O_Si_bridges": 41, "oxygens_on_one_Si": 14, "O_O_bonds": 0}, "structure_from_the_learned_potentials": {"cell_angstrom": [10.5, 10.5, 29.0], "elements": "Si O O O O O O O O O Si Si O Si O O O O O Si O O Si Si Si O O Si O O O O O Si Si Si Si O O O Si O Si O O Si O Si O O O O O O O Si Si O O Si O Si Si O O Si O O O O O Si Hf Hf O Hf Hf O O O Hf O Hf O O O O O O O O O O O Hf Hf O O O O O O O O O O O Hf O O O Hf O Hf Hf O Hf O O Hf O Hf Hf O O Hf O O Hf O O Hf Hf O Hf O O O Hf O Hf O O Hf O O O O Zr Zr O O O O O Po O O O Zr Po O O Zr Po O Po O", "tags": "010010000000111110100001100110100011110101010110101010110010011000011110111212122212222222211122112221121221121212111212122211122111212111121221111111111111111111111111", "positions_angstrom": [[1.001, 0.464, 6.071], [1.305, 9.415, 9.722], [0.733, 9.462, 5.445], [10.414, 1.648, 5.73], [3.154, 7.734, 10.751], [9.079, 9.995, 8.409], [3.467, 5.588, 7.284], [7.79, 6.24, 5.083], [2.524, 7.428, 5.458], [0.857, 7.606, 7.396], [3.625, 1.691, 6.535], [9.263, 5.832, 5.666], [4.156, 1.76, 13.03], [2.83, 9.265, 10.327], [0.542, 1.0, 12.939], [8.227, 1.134, 12.2], [8.746, 5.906, 11.733], [1.061, 4.887, 7.633], [1.729, 1.565, 18.122], [0.24, 6.236, 8.026], [2.949, 3.075, 7.022], [9.174, 3.035, 7.763], [0.988, 7.881, 5.794], [9.439, 5.131, 10.465], [2.677, 4.72, 11.042], [4.939, 6.402, 5.135], [7.831, 2.153, 5.705], [3.325, 3.126, 13.24], [10.395, 6.178, 9.617], [4.55, 7.909, 7.216], [4.838, 1.34, 10.342], [6.599, 3.22, 7.763], [0.977, 0.293, 7.677], [2.572, 4.368, 7.896], [8.457, 0.9, 10.642], [0.128, 10.343, 9.001], [8.237, 1.786, 13.726], [5.616, 7.541, 11.938], [10.41, 6.859, 5.074], [4.205, 9.518, 9.452], [3.802, 6.824, 6.25], [7.838, 2.154, 9.83], [9.294, 2.764, 6.139], [8.141, 4.759, 9.528], [5.089, 1.95, 5.867], [4.619, 6.968, 10.82], [1.549, 5.353, 11.999], [7.906, 3.385, 8.74], [10.148, 3.755, 10.91], [3.947, 0.714, 7.768], [5.574, 10.312, 12.403], [9.305, 6.053, 7.29], [10.064, 0.792, 10.222], [6.349, 5.993, 7.245], [2.654, 3.181, 11.723], [4.381, 0.696, 11.791], [7.565, 9.588, 8.739], [6.233, 4.165, 5.308], [7.032, 1.673, 19.698], [6.339, 5.727, 5.639], [6.504, 0.295, 8.513], [4.93, 0.401, 8.999], [3.013, 8.626, 15.315], [2.498, 0.951, 5.624], [7.126, 8.416, 7.72], [6.422, 2.822, 6.176], [9.533, 4.225, 5.414], [3.718, 1.632, 16.486], [5.553, 7.067, 9.482], [2.618, 4.251, 9.482], [3.003, 10.36, 11.525], [5.906, 7.376, 7.95], [1.998, 2.724, 19.86], [8.835, 2.803, 19.742], [6.386, 9.22, 14.778], [8.925, 6.968, 23.498], [5.573, 8.365, 19.641], [1.921, 8.222, 21.913], [9.052, 9.47, 18.185], [1.924, 0.248, 22.108], [3.674, 9.634, 22.397], [5.424, 8.222, 21.915], [7.02, 5.413, 18.622], [0.177, 5.818, 23.921], [3.674, 3.011, 23.868], [8.924, 5.496, 22.112], [0.174, 8.258, 23.87], [5.422, 2.972, 21.912], [7.17, 3.01, 23.868], [7.173, 8.261, 23.873], [3.675, 0.571, 23.922], [2.95, 4.665, 16.119], [3.676, 4.1, 20.312], [7.494, 6.189, 16.867], [3.674, 4.383, 22.397], [0.174, 9.633, 22.4], [5.241, 10.292, 18.78], [1.883, 7.528, 15.782], [0.175, 3.01, 23.866], [7.173, 0.571, 23.926], [1.924, 2.973, 21.912], [7.259, 9.496, 20.263], [0.333, 4.182, 20.194], [3.675, 5.82, 23.924], [3.703, 1.585, 19.672], [8.923, 8.222, 21.915], [5.426, 0.247, 22.108], [0.101, 0.341, 18.501], [7.095, 4.103, 20.326], [5.423, 5.497, 22.108], [10.378, 6.988, 19.22], [7.174, 9.633, 22.402], [1.942, 3.022, 14.158], [1.926, 6.968, 23.495], [5.337, 2.812, 19.844], [7.438, 6.928, 19.85], [7.27, 0.134, 18.294], [8.923, 0.246, 22.112], [6.575, 8.581, 17.75], [5.425, 1.718, 23.495], [4.698, 6.437, 16.557], [8.924, 1.719, 23.497], [5.423, 6.968, 23.498], [7.172, 5.822, 23.922], [4.128, 4.428, 13.683], [3.481, 0.247, 17.945], [8.965, 1.507, 18.165], [0.175, 0.571, 23.922], [1.925, 1.72, 23.495], [0.175, 9.422, 20.263], [3.619, 8.896, 20.187], [1.8, 8.135, 19.691], [7.172, 4.384, 22.397], [8.887, 4.458, 18.555], [0.175, 4.384, 22.396], [5.108, 6.49, 19.116], [2.382, 9.845, 14.465], [5.474, 4.006, 18.22], [8.92, 8.222, 19.78], [1.927, 5.498, 22.105], [0.385, 5.166, 18.41], [3.67, 8.262, 23.867], [8.923, 2.972, 21.913], [6.24, 7.501, 16.108], [0.281, 4.191, 16.617], [3.992, 9.3, 16.445], [7.724, 9.847, 10.417], [1.795, 9.514, 18.232], [0.448, 2.922, 12.562], [1.728, 2.871, 16.404], [6.568, 0.971, 16.676], [2.14, 3.947, 18.264], [3.918, 7.594, 14.322], [8.782, 0.591, 14.651], [8.904, 8.434, 12.914], [0.239, 10.253, 14.524], [6.719, 2.118, 14.166], [2.227, 6.448, 18.707], [0.137, 1.642, 20.065], [3.822, 5.344, 17.988], [2.672, 5.896, 14.486], [9.268, 3.072, 13.629], [7.178, 6.882, 14.128], [6.791, 8.79, 12.856], [5.393, 0.74, 15.112], [4.135, 5.449, 11.095], [9.08, 6.57, 13.609], [0.611, 0.956, 16.1]]}, "structure_after_r2SCAN": {"cell_angstrom": [10.5, 10.5, 29.0], "elements": "Si O O O O O O O O O Si Si O Si O O O O O Si O O Si Si Si O O Si O O O O O Si Si Si Si O O O Si O Si O O Si O Si O O O O O O O Si Si O O Si O Si Si O O Si O O O O O Si Hf Hf O Hf Hf O O O Hf O Hf O O O O O O O O O O O Hf Hf O O O O O O O O O O O Hf O O O Hf O Hf Hf O Hf O O Hf O Hf Hf O O Hf O O Hf O O Hf Hf O Hf O O O Hf O Hf O O Hf O O O O Zr Zr O O O O O Po O O O Zr Po O O Zr Po O Po O", "tags": "010010000000111110100001100110100011110101010110101010110010011000011110111212122212222222211122112221121221121212111212122211122111212111121221111111111111111111111111", "positions_angstrom": [[1.001, 0.464, 6.071], [1.341, 9.41, 9.728], [0.733, 9.462, 5.445], [10.414, 1.648, 5.73], [3.18, 7.679, 10.709], [9.079, 9.995, 8.409], [3.467, 5.588, 7.284], [7.79, 6.24, 5.083], [2.524, 7.428, 5.458], [0.857, 7.606, 7.396], [3.625, 1.691, 6.535], [9.263, 5.832, 5.666], [4.256, 1.614, 13.115], [2.863, 9.226, 10.318], [1.007, 1.33, 12.849], [8.491, 1.258, 12.199], [8.803, 5.859, 11.753], [1.061, 4.887, 7.633], [2.245, 1.76, 18.104], [0.24, 6.236, 8.026], [2.949, 3.075, 7.022], [9.174, 3.035, 7.763], [0.988, 7.881, 5.794], [9.458, 5.132, 10.439], [2.876, 4.683, 11.017], [4.939, 6.402, 5.135], [7.831, 2.153, 5.705], [3.666, 3.114, 13.262], [10.393, 6.22, 9.614], [4.55, 7.909, 7.216], [4.836, 1.284, 10.376], [6.599, 3.22, 7.763], [0.977, 0.293, 7.677], [2.572, 4.368, 7.896], [8.532, 0.924, 10.638], [0.141, 10.32, 8.992], [8.621, 1.977, 13.669], [5.619, 7.521, 11.965], [10.41, 6.859, 5.074], [4.217, 9.495, 9.426], [3.802, 6.824, 6.25], [7.857, 2.161, 9.834], [9.294, 2.764, 6.139], [8.148, 4.765, 9.519], [5.089, 1.95, 5.867], [4.676, 6.983, 10.806], [1.672, 5.194, 11.965], [7.906, 3.385, 8.74], [10.236, 3.768, 10.805], [3.947, 0.714, 7.768], [5.744, 10.317, 12.402], [9.305, 6.053, 7.29], [10.123, 0.805, 10.182], [6.349, 5.993, 7.245], [3.039, 3.196, 11.73], [4.462, 0.612, 11.842], [7.565, 9.588, 8.739], [6.233, 4.165, 5.308], [7.605, 1.939, 19.712], [6.339, 5.727, 5.639], [6.504, 0.295, 8.513], [4.933, 0.393, 9.002], [3.674, 8.902, 15.274], [2.498, 0.951, 5.624], [7.126, 8.416, 7.72], [6.422, 2.822, 6.176], [9.533, 4.225, 5.414], [4.269, 1.785, 16.496], [5.606, 7.09, 9.487], [2.693, 4.23, 9.474], [3.11, 10.222, 11.59], [5.906, 7.376, 7.95], [2.501, 2.941, 19.837], [9.381, 3.099, 19.719], [7.091, 9.541, 14.896], [9.468, 7.225, 23.457], [6.112, 8.644, 19.586], [2.464, 8.479, 21.873], [9.592, 9.727, 18.175], [2.467, 0.505, 22.067], [4.217, 9.891, 22.356], [5.967, 8.479, 21.875], [7.556, 5.674, 18.516], [0.72, 6.075, 23.88], [4.217, 3.268, 23.828], [9.467, 5.753, 22.071], [0.717, 8.515, 23.829], [5.965, 3.229, 21.871], [7.713, 3.267, 23.827], [7.716, 8.518, 23.832], [4.218, 0.828, 23.881], [3.536, 4.731, 16.16], [4.245, 4.402, 20.218], [7.947, 6.571, 16.812], [4.217, 4.64, 22.356], [0.717, 9.89, 22.359], [5.796, 10.605, 18.812], [2.72, 7.614, 15.548], [0.718, 3.267, 23.826], [7.716, 0.828, 23.886], [2.467, 3.23, 21.871], [7.806, 9.753, 20.231], [0.828, 4.431, 20.157], [4.218, 6.078, 23.884], [4.225, 1.856, 19.659], [9.466, 8.48, 21.875], [5.969, 0.504, 22.067], [0.632, 0.566, 18.546], [7.629, 4.378, 20.277], [5.966, 5.754, 22.068], [10.905, 7.258, 19.136], [7.716, 9.89, 22.361], [2.312, 3.268, 14.183], [2.468, 7.225, 23.455], [5.901, 3.045, 19.823], [7.915, 7.19, 19.773], [7.83, 0.431, 18.28], [9.466, 0.503, 22.072], [7.135, 8.947, 17.745], [5.968, 1.975, 23.455], [5.197, 6.414, 16.264], [9.467, 1.976, 23.456], [5.966, 7.225, 23.457], [7.715, 6.078, 23.881], [4.752, 4.168, 13.704], [4.002, 0.456, 17.98], [9.542, 1.78, 18.172], [0.718, 0.828, 23.882], [2.468, 1.977, 23.454], [0.708, 9.659, 20.235], [4.145, 9.143, 20.096], [2.321, 8.357, 19.647], [7.716, 4.641, 22.356], [9.406, 4.738, 18.494], [0.718, 4.641, 22.356], [5.635, 6.842, 18.772], [2.918, 10.13, 14.589], [6.027, 4.236, 18.183], [9.436, 8.459, 19.754], [2.47, 5.755, 22.064], [0.899, 5.418, 18.369], [4.213, 8.518, 23.826], [9.466, 3.229, 21.872], [6.616, 7.908, 16.139], [0.8, 4.475, 16.58], [4.595, 9.43, 16.557], [7.763, 9.902, 10.418], [2.291, 9.719, 18.189], [0.737, 3.282, 12.486], [2.182, 3.096, 16.358], [7.094, 1.341, 16.714], [2.603, 4.157, 18.272], [4.904, 8.227, 14.37], [9.301, 0.871, 14.612], [8.915, 8.432, 12.866], [0.756, 10.624, 14.378], [7.123, 2.348, 14.152], [2.766, 6.659, 18.679], [0.682, 1.884, 20.097], [4.312, 5.455, 18.039], [3.972, 6.017, 14.647], [9.563, 3.325, 13.551], [7.247, 6.878, 14.185], [6.77, 8.744, 12.987], [5.922, 1.006, 15.173], [4.283, 5.447, 11.105], [9.122, 6.617, 13.59], [1.119, 1.262, 15.974]]}, "run_times": ["melt and quench of 2 cells with the learned potential PET-MAD, 64 runs (168 atoms): 2,238 to 5,325 s each on 4 vCPUs (AMD EPYC, Intel Xeon).", "r²SCAN relaxation, 127 runs (168 atoms): 553 to 5,381 s each on 16 vCPUs (AMD EPYC, Intel Xeon).", "HSE06 single point, 4 runs (168 atoms): 785 to 1,457 s each on 16 vCPUs (AMD EPYC, Intel Xeon)."]}